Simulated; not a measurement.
{"material": "amorphous Hf₇₆Zr₁₄Ti₁₀ oxide", "family": "amorphous high-κ oxides", "design": {"base": "Hf", "second": "Ti", "second_percent": 10, "third": "Zr", "third_percent": 14, "fourth": null, "fourth_percent": 0, "nitrogen": 0}, "nominal_atomic_percent": {"Hf": 25.33, "O": 66.67, "Ti": 3.33, "Zr": 4.67}, "method": "One cell of this glass, which learned potentials quenched from the melt and DFT then relaxed. One cell's values scatter about the glass's. Springs kept the hot anions from pairing. So fast a quench leaves more disorder than a real glass has, and the composition may really crystallise or unmix. VASP then calculated the cells in r²SCAN+rVV10 at one k-point, without spin. A cell counts as relaxed if no force is over 0.15 eV/Å. A learned potential proposes how the ions follow a strain or a field, and directions in which it slides are pinned. That can leave one cell's modulus a fifth too high. The moduli are Voigt's averages, an upper bound. Neighbours are counted within 1.32 times the cation's usual distance to its three nearest anions, and their means are over the cations. The mean bond length averages each kind of bond's median. The formation energy is from the elements' crystals and molecules, whose runs had their own cutoff and k-meshes, with no correction. The electrons' responses are plain r²SCAN's. The spectrum is of independent electrons on a finer mesh, with the empty bands raised by HSE06's shift. Tauc's line is fitted where α is 30,000 to 200,000 per cm, and no gap is given where it ends well below the cells' lowest transitions. The index is at 633 nm, from ε∞ in a finite field, with that spectrum's dispersion.", "check_against_measurements": {"summary": "Against measurements on dense films and bulk glasses of oxides and oxynitrides, this method's mean error, and its root-mean-square error in a change, were: density 1% low and 5% (45 cases); Young's modulus 18% low and 21% (29 cases); index 1% high and 3% (34 cases); dielectric constant κ 3% low and 37% (76 cases); Tauc gap 13% low and 23% (31 cases, and 1 with no value). Over amorphous materials of all sorts, they were 1% high and 2% for 50 bond lengths, and 1% high and 13% for 53 coordination numbers. No formation energy or thermal conductivity was compared.", "properties": {"density": {"bar": "met", "least_change_taken_as_resolved": "12%"}, "Young's modulus": {"bar": "missed, with an error in a change of 21% (23% among films), against a bar of 11% and 64% for predicting no change", "least_change_taken_as_resolved": "26%"}, "refractive index": {"bar": "missed, with an error in a change of 4.1% among films, against a bar of 3.5% and 19% for predicting no change", "least_change_taken_as_resolved": "7%"}, "dielectric constant κ": {"bar": "missed, with an error in a change of 37% (45% among films), against a bar of 15% and 90% for predicting no change", "least_change_taken_as_resolved": "57%"}, "Tauc gap": {"bar": "missed, with an error in a change of 23%, against a bar of 9% and 39% for predicting no change", "least_change_taken_as_resolved": "26%"}, "mean bond length": {"bar": "missed, with an error in a change of 2.7% among films, against a bar of 2% and 22% for predicting no change", "least_change_taken_as_resolved": "4%"}, "mean coordination number": {"bar": "missed, with an error in a change of 13% (15% among films), against a bar of 10% and 69% for predicting no change", "least_change_taken_as_resolved": "17%"}}}, "atoms_in_the_cell": {"Hf": 25, "O": 66, "Ti": 3, "Zr": 5}, "density_g_per_cm3": 8.137, "youngs_modulus_gpa": 127.079, "mean_coordination": 6.212, "mean_bond_length_angstrom": 2.092, "formation_energy_ev_per_atom": -3.67, "static_dielectric_constant": 18.49, "refractive_index": 2.104, "tauc_gap_ev": 4.286, "bulk_modulus_gpa": 120.516, "shear_modulus_gpa": 47.981, "electronic_dielectric_constant": 4.286, "hse06_gap_between_levels_at_gamma_ev": 4.532, "failures": [], "structure_from_the_learned_potential": {"cubic_cell_side_angstrom": 10.787, "positions_angstrom": {"Hf": [[10.309, 6.587, 7.393], [7.845, 7.572, 9.303], [9.56, 0.734, 10.197], [0.22, 3.696, 2.162], [7.057, 3.496, 2.621], [2.316, 7.262, 8.917], [3.796, 7.782, 5.131], [9.143, 9.556, 6.102], [5.409, 6.357, 7.784], [4.091, 2.291, 8.906], [1.46, 10.149, 7.891], [6.191, 0.711, 1.372], [2.869, 7.619, 1.819], [3.697, 10.174, 10.754], [7.364, 6.76, 5.164], [3.269, 4.378, 3.338], [0.223, 6.376, 4.139], [1.095, 1.882, 5.454], [2.659, 4.881, 6.625], [6.06, 8.028, 1.962], [6.764, 10.664, 4.601], [6.606, 10.321, 8.5], [9.125, 4.087, 5.655], [3.934, 0.33, 5.951], [8.067, 2.954, 8.346]], "O": [[9.523, 4.548, 7.65], [2.943, 1.043, 9.936], [7.697, 8.704, 4.938], [5.667, 10.633, 10.372], [5.163, 3.643, 3.658], [6.448, 9.81, 2.637], [5.009, 9.673, 5.098], [2.67, 9.337, 6.04], [1.4, 5.341, 2.769], [10.227, 2.521, 6.151], [5.518, 7.121, 5.795], [9.564, 6.53, 9.39], [2.381, 3.414, 5.167], [4.153, 0.631, 1.636], [8.846, 0.095, 4.458], [3.338, 5.776, 4.768], [7.209, 5.883, 7.101], [5.414, 1.552, 5.308], [3.356, 6.872, 7.074], [6.981, 5.03, 1.35], [9.761, 5.053, 1.038], [7.0, 1.442, 3.204], [9.785, 7.117, 2.731], [2.442, 0.534, 4.275], [0.39, 1.992, 3.52], [0.308, 10.349, 2.912], [8.997, 2.91, 2.393], [8.864, 8.078, 7.436], [8.152, 9.506, 9.552], [8.358, 0.365, 1.054], [2.319, 9.608, 1.387], [4.85, 0.592, 7.803], [6.079, 3.134, 8.828], [7.174, 6.773, 3.103], [2.304, 1.056, 6.993], [9.296, 6.161, 5.535], [0.93, 5.779, 6.025], [10.213, 4.474, 3.96], [7.705, 7.603, 0.655], [2.885, 9.223, 9.081], [6.071, 8.292, 8.335], [10.521, 8.261, 5.178], [6.425, 2.617, 0.9], [4.368, 3.579, 10.525], [0.221, 10.608, 6.146], [7.346, 4.49, 4.522], [4.497, 8.27, 0.669], [2.331, 2.917, 2.215], [7.884, 1.106, 9.011], [3.807, 5.893, 9.228], [0.115, 1.376, 1.053], [7.506, 2.935, 6.384], [1.086, 5.604, 8.615], [6.334, 6.01, 9.648], [1.074, 3.995, 0.166], [8.108, 4.172, 9.939], [4.464, 7.753, 3.178], [7.416, 10.591, 6.645], [0.091, 10.542, 9.166], [2.821, 3.508, 8.102], [3.737, 5.562, 1.695], [2.019, 6.903, 0.123], [4.857, 4.41, 6.555], [1.934, 7.832, 3.736], [0.829, 8.167, 7.811], [9.923, 2.555, 9.404]], "Ti": [[5.89, 3.404, 5.475], [8.551, 6.347, 1.71], [6.341, 4.304, 10.433]], "Zr": [[9.424, 0.917, 2.703], [1.895, 0.878, 2.179], [10.266, 4.586, 9.816], [2.884, 4.863, 10.759], [1.114, 9.543, 4.517]]}}, "structure_relaxed_by_dft": {"cubic_cell_side_angstrom": 10.768, "positions_angstrom": {"Hf": [[10.283, 6.594, 7.358], [7.801, 7.5, 9.21], [9.542, 0.729, 10.172], [0.216, 3.696, 2.141], [7.038, 3.495, 2.641], [2.286, 7.235, 8.917], [3.801, 7.76, 5.134], [9.14, 9.578, 6.092], [5.355, 6.351, 7.807], [4.077, 2.261, 8.895], [1.476, 10.13, 7.877], [6.179, 0.707, 1.378], [2.87, 7.599, 1.825], [3.699, 10.132, 10.731], [7.36, 6.774, 5.185], [3.256, 4.371, 3.356], [0.222, 6.388, 4.118], [1.104, 1.868, 5.431], [2.632, 4.882, 6.629], [6.056, 7.988, 1.95], [6.75, 10.643, 4.59], [6.586, 10.289, 8.489], [9.133, 4.067, 5.621], [3.929, 0.317, 5.935], [8.054, 2.939, 8.326]], "O": [[9.496, 4.526, 7.606], [2.902, 1.014, 9.921], [7.68, 8.702, 4.937], [5.649, 10.654, 10.349], [5.155, 3.656, 3.671], [6.433, 9.777, 2.627], [5.017, 9.632, 5.108], [2.662, 9.314, 6.033], [1.415, 5.343, 2.756], [10.215, 2.501, 6.141], [5.504, 7.042, 5.792], [9.552, 6.512, 9.344], [2.384, 3.411, 5.163], [4.138, 0.625, 1.637], [8.827, 0.099, 4.438], [3.322, 5.77, 4.779], [7.263, 6.067, 7.266], [5.386, 1.557, 5.31], [3.335, 6.868, 7.078], [6.993, 5.023, 1.363], [9.746, 5.032, 1.019], [6.961, 1.448, 3.212], [9.813, 7.139, 2.677], [2.457, 0.535, 4.262], [0.41, 1.997, 3.5], [0.324, 10.339, 2.897], [8.977, 2.907, 2.439], [8.872, 8.112, 7.414], [8.1, 9.441, 9.528], [8.332, 0.381, 1.048], [2.324, 9.575, 1.393], [4.829, 0.573, 7.793], [6.068, 3.111, 8.805], [7.208, 6.791, 3.111], [2.308, 1.054, 6.975], [9.271, 6.149, 5.518], [0.907, 5.756, 5.997], [10.207, 4.487, 3.932], [7.676, 7.555, 0.622], [2.87, 9.19, 9.076], [5.982, 8.295, 8.333], [10.497, 8.255, 5.156], [6.42, 2.618, 0.915], [4.36, 3.541, 10.508], [0.237, 10.603, 6.112], [7.326, 4.518, 4.542], [4.492, 8.247, 0.658], [2.335, 2.935, 2.192], [7.874, 1.092, 9.0], [3.767, 5.855, 9.216], [0.109, 1.387, 1.035], [7.493, 2.946, 6.365], [1.079, 5.581, 8.551], [6.261, 5.979, 9.676], [1.074, 3.994, 0.154], [8.093, 4.175, 9.902], [4.466, 7.737, 3.181], [7.408, 10.589, 6.63], [0.056, 10.507, 9.103], [2.826, 3.474, 8.061], [3.768, 5.561, 1.722], [2.014, 6.865, 0.141], [4.876, 4.436, 6.565], [1.942, 7.811, 3.735], [0.833, 8.152, 7.783], [9.902, 2.55, 9.379]], "Ti": [[5.873, 3.406, 5.479], [8.557, 6.347, 1.691], [6.328, 4.273, 10.428]], "Zr": [[9.423, 0.911, 2.69], [1.913, 0.882, 2.15], [10.255, 4.574, 9.764], [2.893, 4.837, 0.026], [1.126, 9.524, 4.501]]}}, "run_times": ["melt and quench on the learned potential PET-MAD-S 1.6 (with VASP's single points, to correct its pressure), 6 runs (99 to 102 atoms): 6,685 to 9,711 s each on 4 vCPUs (AMD EPYC).", "r²SCAN+rVV10 relaxation in VASP, 6 runs (99 to 102 atoms): 417 to 1,578 s each on 16 vCPUs (AMD EPYC, Intel Xeon).", "r²SCAN response to a field in VASP, 4 runs (99 to 102 atoms): 1,077 to 2,915 s each on 16 vCPUs (AMD EPYC, Intel Xeon).", "r²SCAN+rVV10 force constants in VASP, 4 runs (99 to 102 atoms): 681 to 1,121 s each on 16 vCPUs (AMD EPYC).", "r²SCAN+rVV10 elastic constants in VASP, 6 runs (99 to 102 atoms): 1,044 to 5,037 s each on 16 vCPUs (AMD EPYC, Intel Xeon).", "HSE06 levels in VASP, 4 runs (99 to 102 atoms): 288 to 396 s each on 16 vCPUs (AMD EPYC).", "r²SCAN optical spectrum in VASP, 4 runs (99 to 102 atoms): 724 to 1,139 s each on 16 vCPUs (AMD EPYC)."]}